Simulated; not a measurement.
{"title": "Sb (adatom) + Ge (top layer) → Sb (top layer) + Ge (adatom), on Si(001)-2×1, with its top layer of Ge, with its path", "sort": "an adatom's exchange into the top layer", "process": "epitaxy on Si from the vapour, or its doping, pretreatment or contamination", "equation": "Sb (adatom) + Ge (top layer) → Sb (top layer) + Ge (adatom)", "surface": "Si(001)-2×1, with its top layer of Ge: rows of dimers, eight to a cell. It is clean. Before the step it holds one adatom, in the lowest place that was found outside the top layer. The displaced atom ends wherever the lowest path that was found leaves it, which needn't be its own lowest place.", "series": [{"series": "an adatom's exchange into the top layer, as the dopant changes (crystal: Si; face: (001)-2×1; cover: none; top layers: with its top layer of Ge)", "what_changes": "the dopant", "here": "Sb"}, {"series": "an adatom's exchange into the top layer, as the top layers change (dopant: Sb; crystal: Si; face: (001)-2×1; cover: none)", "what_changes": "the top layers", "here": "with its top layer of Ge"}], "method": {"slab": "The slab has 7 atomic layers, and was built at the bulk's r²SCAN+rVV10 lattice constants. Its lowest two layers are held, as is the underside's ending of H. The top's reconstruction and cover were chosen, and weren't tested against others. For this record DFT relaxed all but the 64 held atoms of the slab's 145 (Ge₁₆Si₉₆SbH₃₂), in a periodic cell of 15.37 by 15.37 Å at 90° (2.36 nm²) that is 22.5 Å high.", "dft": "Plane-wave PAW DFT in our DFT code, with a cutoff of 510 eV (around which the plane waves fade out), the single k-point (0.25, 0.25), Gaussian smearing of 0.02 eV and a dipole correction. Structures were converged on r²SCAN+rVV10's own forces, to 0.03 eV/Å unless a doubt says otherwise, by our optimiser, in which a learned potential only chooses the next point. Each energy is then a single point with a search for lower electronic states, magnetic ones included. The values in HSE06-D3(BJ), rev-vdW-DF2 and RPBE are such single points on r²SCAN+rVV10's structures, and not those methods' own minima or saddles. RPBE has no dispersion term, so can put a state that dispersion binds, as it does a large adsorbed molecule, far too high.", "search": "Paths were searched with the potential PET-MAD (PET-MAD-S 1.6, learned from r²SCAN without spin), with D3(BJ) added. It relaxed 32 chains of images to 8 given ends, and found 30 paths, repeats included. DFT's path ran on past the finished exchange, to an end that was little or no lower, and that tail is left out. 7 of the lowest paths were then tried in DFT. The record gives one that runs downhill from the gas if there is one, and otherwise the lowest, preferring those without side reactions. Each saddle has a negative curvature in DFT, and was followed down on both sides. A lower path, or another reaction altogether, may exist.", "zero_point_terms": "They are harmonic, from the vibrations of 6 atoms at and around the reacting bonds, with all the others held. Each is for r²SCAN+rVV10's own states, and needn't suit a method whose value is between others. ", "warnings": "The optimiser's points go through the program's interface for dynamics, which can warn of a trajectory's energy whenever the search jumps to an unrelated structure. A real change of electronic state at a given structure shows against its single point, and is then listed as a doubt."}, "known_errors": ["This sort of step hasn't been checked against measurements. Where 17 of our saddles' energies from the gas were set against experiments, mostly for small molecules on silicon and metals, r²SCAN+rVV10 was off by 0.38 eV on average (70% of their mean size), and too low in 16. On the same structures the error was 0.30 eV (55%) in rev-vdW-DF2, 0.28 eV (51%) in RPBE.", "In 94 random steps of this kind, a second search with two to four times the tries found a path more than 0.1 eV lower, or one with no barrier, in 6, where barriers averaged 1.0 eV. Six slower ones hadn't ended, and neither search can find a mechanism that wasn't among its routes.", "On our structures, mostly of non-metals, VASP's single points repeated 133 of r²SCAN+rVV10's barriers to 0.008 eV on average (1% of their mean size), and 159 reaction energies to 0.012 eV (1%). A finer k-mesh moved such values by under 0.01 eV on average (under 1%), and by 0.17 eV at most.", "Energies are electronic ones, extrapolated to no smearing, with no zero-point, thermal or entropy terms and no spin–orbit coupling. They hold for this slab and coverage, and the slab's size wasn't varied for this case."], "reacting_bonds": {"site_and_mechanism": "the Sb adatom takes a top Ge atom's place, and pushes it out onto the surface"}, "outcome": "4 saddles were found on the path.", "values": [{"quantity": "barrier", "definition": "The energy of saddle 1 less that of the surface before the step. It's the path's largest rise from a minimum to a later saddle.", "eV": {"r²SCAN+rVV10": 0.94, "HSE06-D3(BJ)": 0.81, "rev-vdW-DF2": 0.69, "RPBE": 0.75}, "agreement": "The slab's 3 methods with dispersion span 0.25 eV, or 27% of r²SCAN+rVV10's value.", "zero_point_term_to_add_eV": {"r²SCAN+rVV10": -0.02}}, {"quantity": "reverse barrier", "definition": "The energy of saddle 1 less that of the path's end. It's the largest such rise on the way back from the path's end.", "eV": {"r²SCAN+rVV10": 0.98, "HSE06-D3(BJ)": 0.87, "rev-vdW-DF2": 0.79, "RPBE": 0.86}, "agreement": "The slab's 3 methods with dispersion span 0.19 eV, or 19% of r²SCAN+rVV10's value.", "zero_point_term_to_add_eV": {"r²SCAN+rVV10": -0.02}}, {"quantity": "reaction energy", "definition": "The energy of the path's end less that of the surface before the step. It's negative where the step releases energy. The product is the minimum in which this path ends, and may not be the lowest.", "eV": {"r²SCAN+rVV10": -0.04, "HSE06-D3(BJ)": -0.06, "rev-vdW-DF2": -0.11, "RPBE": -0.11}, "agreement": "The slab's 3 methods with dispersion agree on the sign, and span 0.07 eV. RPBE, without dispersion, has the same sign as r²SCAN+rVV10.", "zero_point_term_to_add_eV": {"r²SCAN+rVV10": 0.0}}, {"quantity": "reaction energy to the lowest product found", "definition": "The same equation's energy, to the lowest product found, which DFT relaxed from a like state that this or another case had reached on the same face. This case's series take this value. In it Ge11 is bonded to Ge12, Ge16 and Si28; Sb145 is bonded to Si27, Si23 and Ge12.", "eV": {"r²SCAN+rVV10": -0.32, "HSE06-D3(BJ)": -0.32, "rev-vdW-DF2": -0.39, "RPBE": -0.39}, "agreement": "The slab's 3 methods with dispersion agree on the sign, and span 0.07 eV, or 22% of r²SCAN+rVV10's value. RPBE, without dispersion, has the same sign as r²SCAN+rVV10."}], "rate_constants": {"about": "log₁₀ of rates in s⁻¹ over one saddle at one site, by harmonic transition-state theory. Each takes its method's energies, and r²SCAN+rVV10's quantum vibrations of the atoms that the zero-point terms cover, with those under 50 cm⁻¹ raised to that. The spread is that of the methods with dispersion. It isn't the whole error, since tunnelling, other paths, anharmonic motion and the other atoms' entropy are left out. None is given where a barrier is too low for the theory, or from a molecule that the method binds by under 3kT. They haven't been checked against measurements, and aren't rates of growth or etching.", "tables": [{"of": "From the surface before the step over saddle 1.", "rates": [{"celsius": 400, "log10_per_second": {"r²SCAN+rVV10": 5.9, "HSE06-D3(BJ)": 6.9, "rev-vdW-DF2": 7.8, "RPBE": 7.3}, "spread_in_decades": 1.9}, {"celsius": 600, "log10_per_second": {"r²SCAN+rVV10": 7.5, "HSE06-D3(BJ)": 8.3, "rev-vdW-DF2": 9.0, "RPBE": 8.6}, "spread_in_decades": 1.5}, {"celsius": 800, "log10_per_second": {"r²SCAN+rVV10": 8.5, "HSE06-D3(BJ)": 9.1, "rev-vdW-DF2": 9.7, "RPBE": 9.4}, "spread_in_decades": 1.2}, {"celsius": 1000, "log10_per_second": {"r²SCAN+rVV10": 9.2, "HSE06-D3(BJ)": 9.7, "rev-vdW-DF2": 10.2, "RPBE": 10.0}, "spread_in_decades": 1.0}]}, {"of": "Backwards from the path's end over saddle 1. ", "rates": [{"celsius": 400, "log10_per_second": {"r²SCAN+rVV10": 5.7, "HSE06-D3(BJ)": 6.5, "rev-vdW-DF2": 7.1, "RPBE": 6.6}, "spread_in_decades": 1.4}, {"celsius": 600, "log10_per_second": {"r²SCAN+rVV10": 7.3, "HSE06-D3(BJ)": 8.0, "rev-vdW-DF2": 8.4, "RPBE": 8.1}, "spread_in_decades": 1.1}, {"celsius": 800, "log10_per_second": {"r²SCAN+rVV10": 8.4, "HSE06-D3(BJ)": 8.9, "rev-vdW-DF2": 9.3, "RPBE": 9.0}, "spread_in_decades": 0.9}, {"celsius": 1000, "log10_per_second": {"r²SCAN+rVV10": 9.1, "HSE06-D3(BJ)": 9.6, "rev-vdW-DF2": 9.9, "RPBE": 9.6}, "spread_in_decades": 0.8}]}]}, "states": {"about": "All of these are r²SCAN+rVV10's, unless a key names another method. An atom's number is its place in the cell, and a bonded neighbour is any atom within about 1.3 times the sum of the covalent radii, which at a saddle can be a mere contact. Energies count from the surface before the step, with any arriving gas far away. An imaginary wavenumber is from DFT's curvature along a direction that the optimiser's model gave, so its size is a lower limit. Bader's charges are left out where their basins were doubtful, and on a slab with covalent bonds between like atoms, where their signs can mislead. Löwdin's are on another scale, and are too positive by the electrons that their orbitals miss, as their mean shows. Atoms' moments are Hirshfeld's. A slab's gap and edges are those of the whole thin slab at its k-points, surface states and underside included, so they aren't the material's own. Those points omit Γ, so they can overstate even the slab's gap, and serve only to compare states. The dipole is the whole cell's, and is positive where its positive end is on top.", "in_order": [{"state": "the surface before the step", "is": "a minimum", "energy_eV": 0.0, "bonded_neighbours_Å": {"Ge11": "Si23 2.43, Si27 2.53, Ge12 2.53, Sb145 2.67", "Sb145": "Si27 2.62, Ge15 2.65, Ge11 2.67"}, "loewdin_charges_e": {"Ge11": 0.03, "Sb145": 0.22, "mean of all atoms": 0.04}, "moments_muB": {"cell": 1.0, "Ge16": 0.52}, "gap_eV": {"r²SCAN+rVV10": 0.63, "HSE06-D3(BJ)": 0.98}, "band_edges_from_the_vacuum_eV": {"r²SCAN+rVV10": {"highest_filled": -5.03, "lowest_empty": -4.4}, "HSE06-D3(BJ)": {"highest_filled": -5.13, "lowest_empty": -4.16}}, "dipole_e_Å": -0.01}, {"state": "the path's start", "is": "a minimum", "energy_eV": 0.0}, {"state": "saddle 1", "is": "a saddle", "energy_eV": 0.94, "imaginary_wavenumber_per_cm": 72, "bonded_neighbours_Å": {"Ge11": "Ge12 2.44, Sb145 2.51, Si23 2.54", "Sb145": "Ge11 2.51, Si27 2.65, Si23 2.98"}, "loewdin_charges_e": {"Ge11": 0.12, "Sb145": 0.23, "mean of all atoms": 0.04}, "moments_muB": {"cell": 1.0, "Sb145": 0.26, "Ge11": 0.2}, "gap_eV": {"r²SCAN+rVV10": 0.31, "HSE06-D3(BJ)": 0.56}, "dipole_e_Å": -0.02, "other_bonds_since_the_reactants": "Si23–Sb145 formed, and Ge11–Si27 and Ge15–Sb145 parted"}, {"state": "intermediate 1", "is": "a minimum", "energy_eV": 0.61, "other_bonds_since_the_reactants": "Ge11–Si24 and Si23–Sb145 formed, and Ge11–Si23, Ge11–Si27 and Ge15–Sb145 parted"}, {"state": "saddle 2", "is": "a saddle", "energy_eV": 0.68, "imaginary_wavenumber_per_cm": 20, "bonded_neighbours_Å": {"Ge11": "Ge12 2.45, Ge8 2.81, Si24 2.64, Sb145 2.71", "Sb145": "Si23 2.58, Si27 2.64, Ge11 2.71"}, "loewdin_charges_e": {"Ge11": 0.11, "Sb145": 0.11, "mean of all atoms": 0.04}, "moments_muB": {"cell": 1.0, "Ge11": 0.21, "Ge12": 0.12}, "gap_eV": {"r²SCAN+rVV10": 0.3, "HSE06-D3(BJ)": 0.56}, "dipole_e_Å": -0.07, "other_bonds_since_the_reactants": "Ge8–Ge11, Ge11–Si24 and Si23–Sb145 formed, and Ge11–Si23, Ge11–Si27 and Ge15–Sb145 parted"}, {"state": "intermediate 2", "is": "a minimum", "energy_eV": 0.56, "other_bonds_since_the_reactants": "Si23–Sb145 formed, and Ge11–Si23, Ge11–Si27 and Ge15–Sb145 parted"}, {"state": "saddle 3", "is": "a saddle", "energy_eV": 0.76, "imaginary_wavenumber_per_cm": 193, "bonded_neighbours_Å": {"Ge11": "Ge12 2.47, Ge8 2.71, Si24 2.65, Sb145 2.78", "Sb145": "Si23 2.55, Si27 2.65, Ge11 2.78"}, "loewdin_charges_e": {"Ge11": 0.08, "Sb145": 0.11, "mean of all atoms": 0.04}, "moments_muB": {"cell": 1.0, "Ge7": 0.26, "Ge12": 0.13}, "gap_eV": {"r²SCAN+rVV10": 0.19, "HSE06-D3(BJ)": 0.41}, "dipole_e_Å": -0.07, "other_bonds_since_the_reactants": "Ge8–Ge11, Ge11–Si24 and Si23–Sb145 formed, and Ge11–Si23, Ge11–Si27 and Ge15–Sb145 parted"}, {"state": "intermediate 3", "is": "a minimum", "energy_eV": 0.58, "other_bonds_since_the_reactants": "Ge8–Ge11, Ge11–Si24 and Si23–Sb145 formed, and Ge11–Si23, Ge11–Si27 and Ge15–Sb145 parted"}, {"state": "saddle 4", "is": "a saddle", "energy_eV": 0.76, "imaginary_wavenumber_per_cm": 194, "bonded_neighbours_Å": {"Ge11": "Ge12 2.47, Ge8 2.71, Si24 2.65, Sb145 2.78", "Sb145": "Si23 2.55, Si27 2.65, Ge11 2.78"}, "loewdin_charges_e": {"Ge11": 0.08, "Sb145": 0.1, "mean of all atoms": 0.04}, "moments_muB": {"cell": 1.0, "Ge7": 0.26, "Ge12": 0.14}, "gap_eV": {"r²SCAN+rVV10": 0.18, "HSE06-D3(BJ)": 0.41}, "dipole_e_Å": -0.07, "other_bonds_since_the_reactants": "Ge8–Ge11, Ge11–Si24 and Si23–Sb145 formed, and Ge11–Si23, Ge11–Si27 and Ge15–Sb145 parted"}, {"state": "the path's end", "is": "a minimum", "energy_eV": -0.04, "bonded_neighbours_Å": {"Ge11": "Ge8 2.40, Ge7 2.46", "Sb145": "Si23 2.59, Si27 2.59, Ge12 2.73"}, "loewdin_charges_e": {"Ge11": 0.15, "Sb145": 0.15, "mean of all atoms": 0.04}, "moments_muB": {"cell": 1.0, "Ge12": 0.46}, "gap_eV": {"r²SCAN+rVV10": 0.54, "HSE06-D3(BJ)": 0.83}, "dipole_e_Å": 0.0, "other_bonds_since_the_reactants": "Ge7–Ge11, Ge8–Ge11, Ge12–Sb145 and Si23–Sb145 formed, and Ge11–Ge12, Ge11–Si23, Ge11–Si27, Ge11–Sb145 and Ge15–Sb145 parted"}]}, "structures": {"about": "Positions in Å of the reacting groups and the atoms that hold them, with the vacuum along +z. The slab is periodic in its plane, so two bonded atoms may be printed a cell apart. The minima and saddles are r²SCAN+rVV10's.", "the path's start": "Ge7 8.22 3.88 15.42; Ge8 10.60 3.86 14.60; Ge11 8.64 7.73 14.94; Ge12 11.12 7.68 15.42; Ge15 8.56 11.47 14.98; Si23 7.78 5.72 13.86; Si24 11.47 5.90 13.79; Si27 7.71 9.61 13.56; Sb145 7.11 9.57 16.11", "saddle 1": "Ge7 8.22 3.84 15.44; Ge8 10.59 3.86 14.60; Ge11 9.12 7.35 15.25; Ge12 11.54 7.66 15.39; Ge15 8.19 11.54 15.42; Si23 7.83 5.67 13.86; Si24 11.53 5.87 13.74; Si27 7.69 9.74 13.83; Sb145 6.69 7.92 15.46", "saddle 2": "Ge7 7.99 3.78 15.36; Ge8 10.43 4.02 14.79; Ge11 10.26 6.59 15.91; Ge12 12.31 7.73 15.19; Ge15 8.21 11.47 15.41; Si23 7.69 5.60 13.73; Si24 11.45 5.92 13.65; Si27 7.82 9.59 13.86; Sb145 7.74 7.51 15.47", "saddle 3": "Ge7 8.10 3.79 15.11; Ge8 10.53 3.98 14.82; Ge11 10.35 6.41 16.01; Ge12 12.30 7.69 15.20; Ge15 8.22 11.45 15.40; Si23 7.68 5.70 13.71; Si24 11.42 5.91 13.64; Si27 7.84 9.57 13.87; Sb145 7.84 7.49 15.52", "saddle 4": "Ge7 8.10 3.79 15.10; Ge8 10.53 3.97 14.81; Ge11 10.35 6.40 16.01; Ge12 12.29 7.69 15.20; Ge15 8.22 11.45 15.40; Si23 7.67 5.71 13.71; Si24 11.41 5.91 13.64; Si27 7.84 9.56 13.87; Sb145 7.84 7.49 15.52", "the path's end": "Ge7 8.22 3.90 15.14; Ge8 11.05 3.76 15.00; Ge11 9.82 4.94 16.69; Ge12 10.81 7.60 15.09; Ge15 8.15 11.54 15.37; Si23 7.74 5.79 13.75; Si24 11.48 5.72 13.73; Si27 7.77 9.72 13.77; Sb145 8.10 7.74 15.41"}, "run_times": ["relaxations with the learned potential PET-MAD and D3(BJ), 5 runs (145 atoms): 76 to 264 s each on 8 vCPUs (AMD EPYC).", "r²SCAN+rVV10 relaxation in our DFT code, with the learned potential PET-MAD choosing the steps, 9 runs (145 atoms): 201 to 598 s each on 16 vCPUs (AMD EPYC).", "r²SCAN+rVV10 single point in our DFT code, with a search for lower electronic states, 18 runs (145 atoms): 129 to 811 s each on 16 vCPUs (AMD EPYC, Intel Xeon).", "search for the step's paths with the learned potential PET-MAD and D3(BJ) (145 atoms): 5,704 s on 16 vCPUs (AMD EPYC).", "r²SCAN+rVV10 search for saddles and their ends in our DFT code, with the learned potential PET-MAD choosing the steps (145 atoms): 17,451 s on 16 vCPUs (AMD EPYC).", "rev-vdW-DF2 single point in our DFT code, with a search for lower electronic states, 2 runs (145 atoms): 159 to 478 s each on 16 vCPUs (AMD EPYC, Intel Xeon).", "RPBE single point in our DFT code, with a search for lower electronic states, 2 runs (145 atoms): 145 to 164 s each on 16 vCPUs (AMD EPYC).", "HSE06-D3(BJ) single point in our DFT code, with a search for lower electronic states (145 atoms): 24 s on one H100.", "HSE06-D3(BJ) single point in our DFT code, with a search for lower electronic states (145 atoms): 23 s on one H200.", "rev-vdW-DF2 single points on 5 structures in our DFT code, with a search for lower electronic states (145 atoms): 733 s on 16 vCPUs (AMD EPYC).", "RPBE single points on 5 structures in our DFT code, with a search for lower electronic states (145 atoms): 632 s on 16 vCPUs (AMD EPYC).", "HSE06-D3(BJ) single points on 5 structures in our DFT code, with a search for lower electronic states (145 atoms): 147 s on one H200.", "r²SCAN+rVV10 force constants by finite differences in our DFT code, 6 runs (145 atoms): 1,149 to 1,535 s each on 16 vCPUs (AMD EPYC, Intel Xeon)."]}